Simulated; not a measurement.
{"formula": "AlPO4", "space_group": "C222_1", "property": "relaxed structure and formation energy", "method": {"name": "r²SCAN", "program": "dft", "known_error": "On oxides and halides in our tests, it missed measured formation enthalpies by 0.07 eV per atom and volumes by 1% on average. Its competing phases and elements may have used any of our builds. Put on one zero, their energies agreed within 0.13 meV per atom in nine of ten, but about one magnetic run in fifty ended in another state."}, "notes": ["A learned potential took the relaxation's first steps, and DFT finished it. No distortion of lower symmetry was looked for, except any that an order of spins or orbitals brings, so the crystal may be unstable against one.", "The hull is built from a list of measured and predicted phases of these elements, in the same method. Most of those were relaxed by a learned potential and then loosely by DFT, which in a few left the potential's cell as it was.", "A label such as O1 counts that element's sites, in the structure's order.", "The formation energy is relative to fcc Al, black P (measured enthalpies usually start from red P or else from white P, which lies higher) and O₂ molecules.", "The gap in r²SCAN is typically 20 to 30% too narrow, by our tests."], "values": {"formation_energy_eV_per_atom": -2.853, "energy_above_hull_meV_per_atom": 8, "cohesive_energy_eV_per_atom": 5.91, "band_gap_eV": 6.31, "gap_is_direct": true, "least_direct_gap_eV": 6.31, "density_g_per_cm3": 2.29, "volume_Å3_per_atom": 14.71, "magnetic_order": "none", "dimensions_of_bonding": 3, "is_polar": false, "nearest_neighbours_Å": {"P–O": 1.53, "Al–O": 1.74}, "neighbours": {"Al": "4 O at 1.74 Å [AlO₄ tetrahedron]", "P": "4 O at 1.53 Å", "O1": "1 P at 1.53 Å and 1 Al at 1.74 Å (P–O–Al 145°)", "O2": "1 P at 1.53 Å and 1 Al at 1.74 Å (P–O–Al 143°)"}, "lowest_mixture_of_other_formulas": [{"formula": "AlP3O9", "space_group": "P2_1/c", "share_of_atoms": 0.542, "formation_energy_eV_per_atom": -2.554, "structure_is_from": "the Materials Project"}, {"formula": "Al3O3(PO4)", "space_group": "R3m", "share_of_atoms": 0.458, "formation_energy_eV_per_atom": -3.046, "structure_is_by_analogy": true}], "energy_above_that_mixture_meV_per_atom": -73}, "measured": ["Measured: density 2.28 g/cm³ (orthorhombic (pseudotetragonal), calculated from X-ray cell).", "Measured on AlPO4 (phase not stated): formation enthalpy -1733.8 kJ/mol (single crystal, 298 K).", "Measured on AlPO4 (phase not stated): formation enthalpy -1733 kJ/mol, or -2.994 eV/atom (298 K).", "Measured on AlPO4 (phase not stated): formation enthalpy -1733 kJ/mol (298 K).", "Measured on AlPO4 (phase not stated): optical gap 8.1 eV.", "Measured on AlPO4 (P3121): volume 12.89 Å³/atom (diffraction).", "Measured on AlPO4 (P3221): volume 12.88 Å³/atom (298 K, diffraction)."], "structure": {"cell": {"a": 7.096, "b": 7.111, "c": 6.996}, "sites": [["Al", "4a", 0.1974, 0, 0], ["P", "4b", 0, 0.3043, 0.25], ["O", "8c", 0.0541, 0.1828, 0.0784], ["O", "8c", 0.1662, 0.4286, 0.3067]], "relaxed_in": "r²SCAN", "before_relaxation": {"source": "a calculated one from the Materials Project", "space_group": "C222_1", "cell": {"a": 7.055, "b": 7.079, "c": 6.947}, "sites": [["Al", "4a", 0.1945, 0, 0], ["P", "4b", 0, 0.3072, 0.25], ["O", "8c", 0.0518, 0.185, 0.0771], ["O", "8c", 0.1675, 0.4316, 0.3049]]}}, "notes_on_the_results": {"notes": ["Through its 4 O, Al shares corners with 4 P. Through its 4 O, P shares corners with 4 Al.", "The crystal lies 8 meV per atom above another structure of this formula, a measured one (COD 9010367) in space group P3_121. That structure has a formation energy of −2.860 eV per atom and 12.9 Å³ per atom, and is listed with 18 atoms in its primitive cell. On its own mesh of k-points, that structure's gap is 6.5 eV in r²SCAN.", "No moments survive from a start with parallel spins.", "The band gap is direct, at Γ."]}, "run_times": {"relaxation_and_ground_state": ["The learned potential PET-MAD, first guess at the structure, which DFT may not use (12 atoms): 16 s on 4 vCPUs (AMD EPYC).", "r²SCAN single point, 2 runs (12 atoms): 9 s (72 k-points, spin-polarised) and 15 s (216 k-points) on 4 vCPUs (AMD EPYC).", "r²SCAN relaxation (12 atoms, 72 k-points, 4 steps): 8 s on 4 vCPUs (AMD EPYC).", "r²SCAN single point with band energies, 2 runs (12 atoms, 72 k-points): 9 s (bands at 4 k-points) and 16 s (bands at 79 k-points) on 4 vCPUs (AMD EPYC).", "Together these used 4.9 vCPU-minutes."]}}